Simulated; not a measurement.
{"defect": "a dangling bond on Ge, backed by two Si and one Ge", "passivant": "NH₂", "place": "0.9 Å into the Si₀.₅Ge₀.₅ from interface 1, relaxed Si₀.₅Ge₀.₅(001) under SiO₂", "stack": "SiO₂ on relaxed Si₀.₅Ge₀.₅(001)", "series": ["one dangling bond's passivants (at H106, a dangling bond on Ge, backed by two Si and one Ge) in a stack of SiO₂ on relaxed Si₀.₅Ge₀.₅(001), by the passivant"], "model": "The clean cell has 212 atoms and is 11.1 × 11.1 Å in the plane. It repeats 18 Å of Si₀.₅Ge₀.₅ and 12 Å of amorphous SiO₂, with no vacuum. In the plane the Si₀.₅Ge₀.₅ has r²SCAN's lattice constant (a = 5.550 Å). The alloy is ordered, but its atoms that bond to the film's anions are all Si, and those that bear H are Ge. Its band edges are those of a 16-atom cell, which in r²SCAN lay within 0.06 eV (about 10% of the gap) of the mean of six random 64-atom ones. The film is one small, fully bonded network of about 2.2 g/cm³, which stands in for the glass. The channel's atoms with one, two and three bonds to O number 5, 2 and 1 at interface 1, and 4, 3 and 2 at interface 2. The cell is one of 48 networks that were annealed by switching bonds under a model of springs, with four H atoms on chosen sorts of site. The learned potential PET-MAD relaxed the lowest, and r²SCAN chose among eight for a low energy, a clean gap, a small field in the channel and a usual density. The cell was aged until 47 anneals and pushes with PET-MAD proposed nothing that r²SCAN put 0.01 eV lower. r²SCAN then relaxed its atoms and its period. A real interface has many local structures, and this is only one.", "method": "Plane-wave PAW DFT in our DFT code, with waves that fade out about a cutoff of 510 eV and end at 561, the one k-point (¼, ¼, ¼) and 0.01 eV of Gaussian smearing. The meta-GGA r²SCAN and the screened hybrid HSE06 each relaxed all the atoms, at a fixed lattice. The learned potential PET-MAD, which knows no charge, relaxed 10 starts of the bare defect and 62 with the passivant, and proposed their forms. Rough neutral single points, and then the relaxed states' orbitals, suggested which charges could be stable with the Fermi level between about -1.6 and 2.5 eV on HSE06's scale below. No charge past ±4 was tried, nor past ±2 in a cell that differs from the clean one only by an O atom or an added H. r²SCAN relaxed the likeliest forms, and any that were built by rule, with the charge +3, +2, +1, 0 or −1 when bare and +2, +1 or 0 with the passivant. In each charge that the passivated one held, it also relaxed any new form among the lowest two that another learned potential found from those forms and 32 or more distortions. For the passivated defect that search had two rounds, whose starts and forms are counted together, repeats included. The second had more and other distortions, and handed up to twice as many forms to r²SCAN. HSE06 relaxed the lowest of them, and further starts. Each charge's lowest state was then solved again with a free spin and a search for lower electronic states. A charge counts only if it stays at the defect, and its periodic images are removed by this study's own solution of Komsa and Pasquarello's model for layered dielectrics. The single points are only of the charges that HSE06 holds. So small a cell can't show a shallow level. A layer's band edges are calculated apart, in the same functional on a k-mesh, and lined up by the potential at its inner atoms. They are the bulk material's, and lack a thin layer's confinement, though a monolayer's are those of the lone sheet. A crystal's have r²SCAN's shift from spin–orbit coupling, which nothing else has, and a glass's lie in the tails of its bands. No energy has vibrations or temperature.", "known_errors": "Against 10 measured activation energies of H₂'s reaction with dangling bonds and of the H's loss, with zero-point terms, HSE06 was 0.35 eV off on average (16% of their size). That missed our marks, but beat predicting no change between like cases. The others' mean misses were: HISS 0.36 eV (17%), r²SCAN 0.39 eV (18%). At the Si and Ge of a channel, its barriers counted from H₂ in the gas were on average 0.33 eV too low (21%), and its energies to free an H atom 0.48 eV too high (18%). Some of the measured barriers count from H₂ dissolved in the oxide, which could move that first error by 0.1 eV (6%) either way. Those are all in Si, SiGe, SiC or SiO₂, and no other material's, passivant's or step's energy was checked. r²SCAN's anharmonic X–H stretches were on average 2.6% from 12 measured ones, some of them on free surfaces. That failed our check, as it did no better between like cases than predicting no change. Against 10 measured levels of dangling bonds at Si and SiC under SiO₂, HSE06 was 0.58 eV off on average (28% of the gap). That failed our check, as it did no better between like cases than predicting no change. On Si its +1/0 levels were on average 0.31 eV too low (28%), and its 0/−1 levels 0.13 eV too high (12%). On SiC those of a C adatom over a second-layer C, which may not be the measured centre, were 2.01 eV too high (62%). Against 46 measured levels of main-group defects in bulk crystals, placed in the middle of such stacks' channels, HSE06 gave a value for 43, and was 0.13 eV off on average (7% of the gap). That missed our marks, but beat predicting no change between like cases. Against 24 measured levels of transition metals placed likewise, HSE06 was 0.18 eV off on average (13% of the gap). That passed our check. Against 9 measured levels in insulators, which are less surely assigned, HSE06 gave a value for 7, and was 0.54 eV off on average (8% of the insulator's calculated gap), mostly too low. That missed our marks, but beat predicting no change between like cases. Against 36 measured valence offsets at insulators, HSE06 was 0.73 eV off on average (36% of their size), mostly too low. That missed our marks, but beat predicting no change between like cases. HSE06's isotropic hyperfine couplings were a median of 22% from 9 measured ones. That missed our marks, but beat predicting no change between like cases. This stack's HSE06 barrier for electrons from Si₀.₅Ge₀.₅ into amorphous SiO₂, as a mean over its interfaces, is 0.82 eV (27%) under one laboratory's measurement. A 4×4 k-mesh moved r²SCAN's formation energies of seven defects by up to 0.03 eV (about 1%) in a stack on Si that is 12 Å wide, and a Si vacancy's by 0.18 eV (about 5%) in one of 11 Å. The search for forms had one round unless the method says two, and it can miss a lower one, above all in a glass. After one round, a harder search put some charge over 0.1 eV lower in r²SCAN in 18 of 70 random defects, by 0.55 eV on average (19% of those formation energies) and up to 1.3. After two, a third round did so in 8 of 50 others, by 0.47 eV on average (23% of those formation energies) and up to 1.0. A state with fewer than two unpaired electrons had our DFT code's light search for lower electronic states, and its standard one lowered none of 180 such states. In 139 defects, VASP's r²SCAN levels on the same structures differed by 0.02 eV on average (0.8% of the first layer's HSE06 gap). In 73 cases drawn at random, a wider search from another seed found a passivated form over 0.1 eV lower in r²SCAN for 21, by up to 3.44 eV (74% of its binding energy). In 69 cases, VASP's r²SCAN binding energy on the same structures differed by 0.03 eV on average (0.5%).", "notes": ["The stack was built round an H atom at this site, so a larger passivant may have less room than one that was there as the insulator grew.", "In each charge the search preferred forms in which the passivant stays as a cap on that atom. One with other bonds can be lower.", "In HSE06 the passivant isn't only a cap, as it also bonds to other atoms: in charge +2 and +1, Si97. Such a charge's energies aren't those of one bond.", "At a level outside the gap of Si₀.₅Ge₀.₅, one of the two charges would in time give its carrier to those bands. It stays at the defect here, since this thin cell's gap is wider or its own atoms hold it.", "With the passivant: In HSE06's charge +2 and +1 the defect's rebonding has left Ge100 short of a bond, about 6 Å away and 1.3 Å into the Si₀.₅Ge₀.₅ from interface 1, relaxed Si₀.₅Ge₀.₅(001) under SiO₂. In charge +1 an unpaired electron is centred there. A carrier on such an atom counts as staying at the defect, but the place given and the model of the images don't follow it there. "], "conventions": "Edges, levels and orbitals count from each functional's own valence edge of Si₀.₅Ge₀.₅, where that layer comes nearest to the bare defect. A built-in field makes that edge vary with depth, which moves any energy that changes the charge. A binding energy is what it takes to remove the passivant, and a reaction energy is negative where passivation gives energy off. An energy at an edge or at mid-gap has the Fermi level there in Si₀.₅Ge₀.₅, and each defect in its lowest held charge. Atoms keep their numbers in the clean stack, added ones follow those, and z runs across the layers. Each near atom is at its periodic image nearest the defect, so a bond may cross the cell's edge. An IAO charge is an atom's charge in our DFT code's intrinsic atomic orbitals.", "band_edges_eV": {"HSE06": {"Si₀.₅Ge₀.₅": {"valence": 0.0, "conduction": 0.93}, "amorphous SiO₂": {"valence": -4.28, "conduction": 3.19}}, "HISS": {"Si₀.₅Ge₀.₅": {"valence": 0.0, "conduction": 1.18}, "amorphous SiO₂": {"valence": -4.83, "conduction": 3.71}}, "TASK": {"Si₀.₅Ge₀.₅": {"valence": 0.0, "conduction": 0.9}, "amorphous SiO₂": {"valence": -4.03, "conduction": 4.47}}, "r²SCAN": {"Si₀.₅Ge₀.₅": {"valence": 0.0, "conduction": 0.6}, "amorphous SiO₂": {"valence": -3.65, "conduction": 2.71}}, "G₀W₀ from HSE06, in the bulk crystal, on HSE06's scale, with no like correction to the defect's levels": {"known_error": "G₀W₀'s edges aren't shown to be better than the hybrids'. It has no vertex terms or vibrations, its gap of Si is 1.41 eV, or 26% over the 1.12 measured at room temperature, and a start from r²SCAN made seven crystals' gaps 6 to 15% narrower.", "Si₀.₅Ge₀.₅": {"valence": -0.55, "conduction": 0.62}}}, "binding_energy_eV": {"against a free NH₂ radical": {"with both in charge +1": {"HSE06": 3.41, "HISS": 3.56}, "with both in charge 0": {"HSE06": 3.1, "HISS": 3.17, "r²SCAN": 3.16}, "at the valence edge": {"HSE06": 3.1, "HISS": 3.25, "r²SCAN": 3.16}, "at mid-gap": {"HSE06": 2.94, "HISS": 3.17, "r²SCAN": 2.95}, "at the conduction edge": {"HSE06": 2.48, "HISS": 2.59, "r²SCAN": 2.65}}}, "reaction_energy_at_mid-gap_eV": {"exchanging atoms with N₂ molecules and H₂ molecules": {"HSE06": -1.46, "HISS": -1.82, "r²SCAN": -1.46}, "from NH₃, giving off 1/2 H₂": {"HSE06": -0.35, "HISS": -0.59, "r²SCAN": -0.47}}, "effect on the gap of Si₀.₅Ge₀.₅": {"bare, it has a deep level in the gap; with the passivant, it is neutral across the gap": ["HSE06", "TASK", "r²SCAN"], "bare, it has a deep level in the gap; with the passivant, it has a deep level in the gap": ["HISS"]}, "lowest_held_charges_as_the_Fermi_level_rises_through_that_gap": {"bare": {"HSE06": ["0", "−1"], "HISS": ["0", "−1"], "TASK": ["0", "−1"], "r²SCAN": ["0", "−1"]}, "passivated": {"HSE06": ["0"], "HISS": ["+1", "0"], "TASK": ["0"], "r²SCAN": ["0"]}}, "charge_transition_levels_eV": {"bare": {"+1/0": {"HSE06": -0.4, "HISS": -0.32, "TASK": -0.67}, "0/−1": {"HSE06": 0.3, "HISS": 0.6, "TASK": 0.15, "r²SCAN": 0.09}}, "passivated": {"+1/0": {"HSE06": -0.09, "HISS": 0.08, "TASK": -0.54, "r²SCAN": -0.26}}}, "agreement_of_the_functionals": {"spread_of_the_binding_energy_at_mid-gap": "0.23 eV, or 8% of HSE06's binding energy", "all_give_the_reaction_with_the_elements_one_sign": true}, "bare_at_mid-gap_in_HSE06": [{"charge": "−1", "net_spin_moment_mu_B": 0, "atoms": [{"atom": "Ge102", "bonds_angstrom": {"Si105": 2.451, "Si94": 2.457, "Ge91": 2.526}, "bond_angles_degrees": [95.3, 95.3, 102.4], "iao_charge": -0.31, "iao_charge_in_the_clean_stack": -0.05}], "largest_move_of_a_host_atom_angstrom": {"within 5 Å": 0.46, "beyond": 0.05}, "localised_orbitals": [{"eV": -0.18, "spin": "both", "filling": 1.0, "share_on_the_near_atoms": 0.66, "largest_shares": {"Ge102": 0.39, "Si94": 0.08}}], "included_correction_for_periodic_images_eV": 0.05}], "passivated_in_HSE06": [{"charge": "+2", "net_spin_moment_mu_B": 0, "atoms": [{"atom": "N213", "bonds_angstrom": {"H215": 1.021, "H214": 1.023, "Si97": 1.865, "Ge102": 2.034}, "bond_angles_degrees": [101.6, 103.6, 105.1, 106.6, 106.9, 130.7], "iao_charge": -0.75}, {"atom": "H214", "bonds_angstrom": {"N213": 1.023}, "iao_charge": 0.33}, {"atom": "H215", "bonds_angstrom": {"N213": 1.021}, "iao_charge": 0.33}, {"atom": "Ge102", "bonds_angstrom": {"N213": 2.034, "Si94": 2.412, "Si105": 2.432, "Ge91": 2.471}, "bond_angles_degrees": [103.1, 107.7, 109.2, 109.8, 109.8, 117.0], "iao_charge": 0.18, "iao_charge_in_the_clean_stack": -0.05}, {"atom": "Si97", "bonds_angstrom": {"O195": 1.664, "N213": 1.865, "Ge89": 2.367, "Si90": 2.403}, "bond_angles_degrees": [103.9, 105.7, 108.4, 111.2, 112.5, 114.5], "iao_charge": 0.9, "iao_charge_in_the_clean_stack": 0.59}, {"atom": "Ge100", "bonds_angstrom": {"H107": 1.519, "Si92": 2.366, "Ge93": 2.42}, "bond_angles_degrees": [114.6, 122.0, 122.6], "iao_charge": 0.4, "iao_charge_in_the_clean_stack": 0.01}], "new_bonds_angstrom": {"Si97–N213": 1.87, "Ge102–N213": 2.03, "N213–H214": 1.02, "N213–H215": 1.02}, "broken_bonds_angstrom": {"Si97–Ge100": 4.15}, "largest_move_of_a_host_atom_angstrom": {"within 5 Å": 1.17, "beyond": 0.57}, "included_correction_for_periodic_images_eV": 0.2}, {"charge": "+1", "net_spin_moment_mu_B": 1, "atoms": [{"atom": "N213", "bonds_angstrom": {"H215": 1.021, "H214": 1.022, "Si97": 1.877, "Ge102": 2.026}, "bond_angles_degrees": [101.3, 103.8, 104.8, 105.8, 106.1, 132.4], "iao_charge": -0.75}, {"atom": "H214", "bonds_angstrom": {"N213": 1.022}, "iao_charge": 0.32}, {"atom": "H215", "bonds_angstrom": {"N213": 1.021}, "iao_charge": 0.33}, {"atom": "Ge102", "bonds_angstrom": {"N213": 2.026, "Si94": 2.414, "Si105": 2.425, "Ge91": 2.475}, "bond_angles_degrees": [103.5, 107.2, 109.2, 109.8, 110.7, 116.2], "iao_charge": 0.18, "iao_charge_in_the_clean_stack": -0.05}, {"atom": "Ge100", "bonds_angstrom": {"H107": 1.52, "Si92": 2.339, "Ge93": 2.422}, "bond_angles_degrees": [113.4, 119.5, 120.1], "iao_charge": 0.05, "iao_charge_in_the_clean_stack": 0.01}, {"atom": "Si97", "bonds_angstrom": {"O195": 1.664, "N213": 1.877, "Ge89": 2.368, "Si90": 2.404}, "bond_angles_degrees": [100.4, 104.8, 109.9, 110.7, 112.4, 117.2], "iao_charge": 0.89, "iao_charge_in_the_clean_stack": 0.59}], "new_bonds_angstrom": {"Si97–N213": 1.88, "Ge102–N213": 2.03, "N213–H214": 1.02, "N213–H215": 1.02}, "broken_bonds_angstrom": {"Si97–Ge100": 3.75}, "largest_move_of_a_host_atom_angstrom": {"within 5 Å": 1.11, "beyond": 0.24}, "hirshfeld_spins": {"Ge100": 0.53}, "hyperfine_couplings_MHz": [{"atom": "Ge100", "isotope": "Ge-73", "isotropic": -95.7, "principal_values": [-153.2, -67.2, -66.7]}, {"atom": "O195", "isotope": "O-17", "isotropic": -22.8, "principal_values": [-30.5, -19.0, -18.9]}, {"atom": "Ge84", "isotope": "Ge-73", "isotropic": -24.6, "principal_values": [-28.6, -22.8, -22.3]}, {"atom": "Si92", "isotope": "Si-29", "isotropic": -4.6, "principal_values": [-8.2, -4.3, -1.2]}], "included_correction_for_periodic_images_eV": 0.08}, {"charge": "0", "net_spin_moment_mu_B": 0, "atoms": [{"atom": "N213", "bonds_angstrom": {"H215": 1.011, "H214": 1.012, "Ge102": 1.86}, "bond_angles_degrees": [105.9, 107.4, 111.2], "iao_charge": -0.86}, {"atom": "H214", "bonds_angstrom": {"N213": 1.012}, "iao_charge": 0.29}, {"atom": "H215", "bonds_angstrom": {"N213": 1.011}, "iao_charge": 0.3}, {"atom": "Ge102", "bonds_angstrom": {"N213": 1.86, "Si105": 2.407, "Si94": 2.415, "Ge91": 2.481}, "bond_angles_degrees": [101.5, 106.4, 106.7, 107.3, 116.6, 117.5], "iao_charge": 0.26, "iao_charge_in_the_clean_stack": -0.05}], "new_bonds_angstrom": {"Ge102–N213": 1.86, "N213–H214": 1.01, "N213–H215": 1.01}, "largest_move_of_a_host_atom_angstrom": {"within 5 Å": 0.06, "beyond": 0.04}, "included_correction_for_periodic_images_eV": 0.0, "near_atoms_angstrom": {"N213": [0.31, -0.2, -0.14], "H214": [-0.27, -1.01, 0.06], "H215": [0.78, 0.02, 0.73], "Ge102": [-0.82, 1.18, -0.65], "O158": [1.38, 2.18, 1.55], "O212": [-2.25, -2.07, 0.13], "Si94": [-2.31, 0.04, -2.18], "O155": [2.76, 0.02, 1.71], "Si105": [-1.82, 2.48, 1.11], "O195": [2.33, -2.23, 0.69], "Si97": [2.47, -2.09, -0.98], "O178": [-0.78, -2.34, 2.34], "Ge91": [0.54, 2.76, -2.0], "Ge89": [0.58, -2.89, -2.2], "Si133": [2.88, 1.6, 1.67], "Si141": [-1.72, -3.11, 1.25], "Si101": [-3.48, -1.44, -0.81], "Si90": [3.31, -0.12, -2.07], "O150": [-2.52, 1.8, 2.41], "O209": [-0.77, 3.6, 1.66], "Si117": [3.4, -1.44, 1.61], "O154": [-0.83, -4.25, 0.53], "O143": [-2.97, 3.24, 0.27]}}], "hydrogen's_vibrations_in_r²SCAN": {"charge": "0", "stretches_with_only_that_bond's_atoms_moving_per_cm": [{"bond": "N213–H215", "length_angstrom": 1.013, "with_H": {"harmonic": 3547, "anharmonic_fundamental": 3405}, "with_D": {"harmonic": 2592, "anharmonic_fundamental": 2515}}]}, "higher_forms_with_the_passivant": {"charge 0": {"r²SCAN": [{"eV_higher": 0.19, "net_spin_moment_mu_B": 0, "new_bonds_angstrom": {"Ge102–N213": 1.82, "N213–H214": 1.01, "N213–H215": 1.01}}]}}, "run_times": ["r²SCAN relaxation in our DFT code, 10 runs (211 to 212 atoms): 49 to 766 s each on 16 vCPUs (AMD EPYC, Intel Xeon).", "search of the defect's forms with the learned potential PET-MAD, 3 runs (211 to 214 atoms): 143 to 435 s each on 16 vCPUs (Intel Xeon).", "r²SCAN single point with a search for lower states in our DFT code, 7 runs (211 to 212 atoms): 142 to 864 s each on 16 vCPUs (AMD EPYC, Intel Xeon).", "r²SCAN rough single points on the proposed forms in our DFT code, 3 runs (211 to 214 atoms): 65 to 132 s each on 16 vCPUs (AMD EPYC, AMD EPYC 9755, Intel Xeon 6975P-C).", "HSE06 relaxation in our DFT code, 4 runs (211 to 212 atoms): 351 to 678 s each on 16 vCPUs (AMD EPYC, Intel Xeon).", "HSE06 single point with a search for lower states in our DFT code, 4 runs (212 to 214 atoms): 34 to 38 s each on one H100.", "HSE06 single point with a search for lower states in our DFT code, 3 runs (211 atoms): 493 to 1,040 s each on 32 vCPUs (AMD EPYC, Intel Xeon).", "HISS single point with a search for lower states in our DFT code, 4 runs (211 to 212 atoms): 46 to 56 s each on one H200.", "TASK single point with a search for lower states in our DFT code, 4 runs (211 to 212 atoms): 108 to 327 s each on 16 vCPUs (AMD EPYC, Intel Xeon).", "r²SCAN relaxation in our DFT code, 11 runs (212 to 214 atoms): 11 to 18 s each on one H100.", "relaxations with a learned potential, and not DFT, 3 runs (214 atoms): 7 to 10 s each on one shared H100.", "r²SCAN single point with a search for lower states in our DFT code, 3 runs (214 atoms): 12 to 20 s each on one H100.", "HSE06 relaxation in our DFT code, 3 runs (214 atoms): 15 to 24 s each on one H100.", "HISS single point with a search for lower states in our DFT code, 3 runs (214 atoms): 48 to 49 s each on one H100.", "TASK single point with a search for lower states in our DFT code, 3 runs (214 atoms): 12 to 29 s each on one H100.", "r²SCAN displacements of hydrogen in our DFT code (214 atoms): 335 s on 16 vCPUs (Intel Xeon 6975P-C)."]}